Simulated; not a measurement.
{"formula": "Hf3Co8Au", "space_group": "P3m1", "property": "orbital make-up of the electronic states", "method": {"name": "r²SCAN, with Löwdin's projections of the states", "program": "our DFT code", "known_error": "In our tests on 61 crystals, our DFT code and VASP agreed within 0.05 eV on a centre and 1 point on a share nine times in ten, but another choice of orbitals often changes a share by 10 to 60% of itself, and typically moves a centre by 0.1 eV, or by 0.3 for an early metal's d and 0.7 for a metal's p."}, "notes": ["Our DFT code projects the states on free atoms' orbitals, made orthogonal by Löwdin's method, and our own script averages over energy, so counts and shares are approximate.", "A shell's centre is the mean energy of the middle 80% of its filled states, over all its element's atoms, and its marks are the means around their 10% and 90% points. Its count includes its share of the bonds, so a formally empty shell has one too.", "Energies are from the Fermi level, and states are counted down to −12 eV, or −17 for Hf 5d. A shell may have gaps between its marks, so its centre is a mean and needn't be a level. Weight in a distant band can pull a mark far out, and the centre too.", "Densities of states are of both spins, and are converged to about 5%, except beside narrow peaks and in dips. Those at the Fermi level are averaged over about 0.1 eV, so beside a steep edge they take in its tail.", "The rest of the states lies in shells that aren't named, such as most elements' outer s, or in no orbital, as between the atoms. Most metals' empty p shells aren't projected on, so their neighbours' counts and shares take in part of that weight.", "These states are calculated without spin–orbit coupling, which would split Au 5d and Hf 5d.", "The remaining notes are on the crystal's structure and ground state.", "r²SCAN puts the magnetic metals Cr, Fe and Co too low in energy beside many of their compounds, so one that has been made can seem unstable, most of all where that element is among its competing phases.", "r²SCAN can give a metal moments that are too large, or that the real one lacks, and can choose the wrong order."], "values": {"filled_shells": {"Hf 5d": {"electrons_per_atom": 3.2, "centre_eV": -2.83, "lower_mark_eV": -5.6, "upper_mark_eV": -0.6}, "Co 3d": {"electrons_per_atom": 7.8, "centre_eV": -2.64, "lower_mark_eV": -4.5, "upper_mark_eV": -0.9}, "Au 5d": {"electrons_per_atom": 9.5, "centre_eV": -5.45, "lower_mark_eV": -6.3, "upper_mark_eV": -2.9}}, "states_at_the_fermi_level_per_eV_per_atom": 1.01, "mean_states_per_eV_per_atom_in_ranges_from_the_fermi_level": {"−1.5 to 0 eV": 0.87, "−0.3 to 0 eV": 0.93, "0 to 0.3 eV": 1.02, "0 to 1.5 eV": 1.0}, "shares_at_the_fermi_level_percent": {"Co 3d": 74, "Hf 5d": 16, "Au 5d": 1, "the rest": 10}, "states_at_the_fermi_level_per_eV_per_atom_of_its_element": {"Hf 5d": 0.63, "Co 3d": 1.11, "Au 5d": 0.11}}, "structure": {"cell": {"a": 4.836, "c": 7.964}, "sites": [["Hf", "1a", 0, 0, 0], ["Hf", "1a", 0, 0, 0.3835], ["Hf", "1b", "1/3", "2/3", 0.5323], ["Co", "1c", "2/3", "1/3", 0.4474], ["Co", "1c", "2/3", "1/3", 0.9548], ["Co", "3d", 0.4971, 0.5029, 0.2025], ["Co", "3d", 0.8319, 0.1681, 0.6976], ["Au", "1b", "1/3", "2/3", 0.8936]], "relaxed_in": "r²SCAN", "starting_structure": "a calculated one from the Alexandria database"}, "ground_state": {"method": "r²SCAN", "program": "our DFT code", "energy_above_hull_meV_per_atom": 35, "magnetic_order": "ferromagnetic"}, "notes_on_the_results": {"notes": ["Within 1.5 eV of the Fermi level the density of states, per eV and atom and averaged over about 0.1 eV, is highest (1.30) at +1.05 eV. Within 1.5 eV of the Fermi level it is lowest (0.68) at −1.00 eV."]}, "run_times": {"this_property": ["Our DFT code, r²SCAN single point with density of states (12 atoms, 405 k-points, 2,304-point k-mesh for the density of states, spin-polarised): 2.6 min on 16 vCPUs (AMD EPYC)."]}}